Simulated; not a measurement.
{"formula": "CaLu2O4", "space_group": "Pnma", "property": "relaxed structure and formation energy", "method": {"name": "r²SCAN", "program": "dft", "known_error": "On oxides and halides in our tests, it missed measured formation enthalpies by 0.07 eV per atom and volumes by 1% on average. Its competing phases and elements may have used one too. Put on one zero, their energies agreed within 0.13 meV per atom in nine of ten, but about one magnetic run in fifty ended in another state."}, "notes": ["The hull is built from a list of measured and predicted phases of these elements, in the same method. Most of those were relaxed by a learned potential and then loosely by DFT, which in a few left the potential's cell as it was.", "A label such as Lu1 counts that element's sites, in the structure's order.", "The formation energy is relative to fcc Ca, hcp Lu (ferromagnetic in r²SCAN, unlike the real metal; the moments lower that metal by about 25 meV per Lu atom) and O₂ molecules.", "The gap in r²SCAN is typically 20 to 30% too narrow, by our tests."], "structure": {"cell": {"a": 9.692, "b": 3.285, "c": 11.549}, "sites": [["Ca", "4c", 0.2454, 0.25, 0.1489], ["Lu", "4c", 0.0769, 0.25, 0.8895], ["Lu", "4c", 0.0786, 0.25, 0.3876], ["O", "4c", 0.0781, 0.25, 0.5801], ["O", "4c", 0.2866, 0.25, 0.8185], ["O", "4c", 0.3685, 0.25, 0.5214], ["O", "4c", 0.491, 0.25, 0.2858]], "relaxed_in": "r²SCAN", "before_relaxation": {"source": "a measured one from the Crystallography Open Database", "space_group": "Pnma", "cell": {"a": 9.731, "b": 3.304, "c": 11.573}, "sites": [["Ca", "4c", 0.2469, 0.25, 0.15], ["Lu", "4c", 0.0762, 0.25, 0.8904], ["Lu", "4c", 0.0791, 0.25, 0.387], ["O", "4c", 0.096, 0.25, 0.568], ["O", "4c", 0.296, 0.25, 0.809], ["O", "4c", 0.366, 0.25, 0.523], ["O", "4c", 0.486, 0.25, 0.278]]}}, "values": {"formation_energy_eV_per_atom": -3.645, "energy_above_hull_meV_per_atom": 32, "cohesive_energy_eV_per_atom": 6.8, "band_gap_eV": 4.04, "gap_is_direct": true, "least_direct_gap_eV": 4.04, "density_g_per_cm3": 8.2, "volume_Å3_per_atom": 13.13, "magnetic_order": "none", "dimensions_of_bonding": 3, "is_polar": false, "nearest_neighbours_Å": {"Lu–O": 2.14, "Ca–O": 2.47}, "neighbours": {"Ca": "8 O at 2.47 to 2.86 Å", "Lu1 and Lu2": "6 O at 2.14 to 2.30 Å [LuO₆ octahedron, angles 80 to 111°]", "O1": "3 Lu (1 at 2.22 and 2 at 2.27 Å) and 2 Ca at 2.50 Å", "O2": "3 Lu (1 at 2.19 and 2 at 2.25 Å) and 2 Ca at 2.57 Å", "O3": "3 Lu (1 at 2.27 and 2 at 2.30 Å) and 2 Ca at 2.47 Å", "O4": "3 Lu (2 at 2.14 and 1 at 2.17 Å) and 2 Ca at 2.58 and 2.86 Å"}, "shortest_distances_of_other_pairs_Å": {"Ca–Lu": 3.2, "Ca–Ca": 3.29, "Lu–Lu": 3.29}, "lowest_mixture_of_other_formulas": [{"formula": "Lu2O3", "space_group": "Ia-3", "share_of_atoms": 0.714, "formation_energy_eV_per_atom": -3.86, "structure_is_from": "the Materials Project"}, {"formula": "CaO", "space_group": "Fm-3m", "share_of_atoms": 0.286, "formation_energy_eV_per_atom": -3.219, "structure_is_from": "the Materials Project"}], "energy_above_that_mixture_meV_per_atom": 32}, "measured": ["Measured at an unlisted temperature: a = 9.731 Å, b = 3.304 Å and c = 11.573 Å (Zeitschrift für anorganische und allgemeine Chemie, 1970; COD 2002246). The relaxed volume is 1.2% smaller. In the measured cell, the relaxed fractional coordinates put every atom within 0.23 Å of its measured place.", "Measured: density 8.09 g/cm³ (CaFe2O4 type, single crystal, X-ray diffraction).", "Measured: volume 13.29 Å³/atom (diffraction)."], "notes_on_the_results": {"notes": ["DFT reaches this structure both by itself and after a learned potential has taken the relaxation's first steps. No distortion of lower symmetry was looked for, except any that an order of spins or orbitals brings, so the crystal may be unstable against one.", "Through its 8 O, Ca shares faces with 2 Ca and 2 Lu, edges with 5 Lu, and corners with 2 Ca and 8 Lu. Through its 6 O, Lu1 shares edges with 5 Ca and 4 Lu, and corners with 2 Ca and 4 Lu (Lu–O–Lu 114 to 130°). Through its 6 O, Lu2 shares faces with 2 Ca, edges with 4 Lu, and corners with 6 Ca and 4 Lu (Lu–O–Lu 114 to 130°).", "Another structure of this formula, one from OQMD in space group Fd-3m, lies 4 meV per atom above the crystal, which counts as a tie, and its volume is about 14% larger.", "The relaxed crystal is itself among the listed phases, one from the Materials Project, and the Materials Project or the COD lists a sample in its space group.", "No moments survive from a start with parallel spins.", "The band gap is direct, at Γ."]}, "run_times": {"relaxation_and_ground_state": ["r²SCAN single point, 3 runs (28 atoms): from 20 s to 33 s (both of those: 24 k-points, spin-polarised) on 4 vCPUs, summing to 81 s.", "r²SCAN relaxation, 2 runs (28 atoms): 21 s (24 k-points, 5 steps) and 49 s (20 k-points, 7 steps) on 4 vCPUs (Intel Xeon).", "r²SCAN single point with band energies, 2 runs (28 atoms, 24 k-points): 16 s (bands at 4 k-points) and 42 s (bands at 70 k-points) on 4 vCPUs (Intel Xeon 6975P-C).", "Together these used 14 vCPU-minutes."]}}